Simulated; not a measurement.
{"formula": "Cu2MnAlTe4", "space_group": "I-42m", "property": "phonon spectrum", "method": {"name": "harmonic phonons by finite displacements in r²SCAN+rVV10", "program": "The DFT code for the forces and phonopy 4.13 for the interpolation, with our own scripts for the force constants and sums", "known_error": "In our tests on crystals that r²SCAN makes magnetic metals, the highest optical frequency at Γ, without any longitudinal shift, was typically 4% from the measured one and at worst 19% (12 crystals), but it gave a stable ferromagnet (hcp Co) a large imaginary mode in two programs."}, "notes": ["The force constants are from frozen waves at 4 distinct wavevectors, on a superlattice that is at least 12 Å across.", "The electrons are smeared by 0.15 eV, which weakens any anomaly that comes from the Fermi surface.", "The sums over the modes are given whether or not the crystal survives to each temperature, and leave out anharmonicity, thermal expansion, the electrons' part and the spins' part.", "The k-points can move a metal's low modes far: in our tests a denser mesh raised one by half in one metal, and made a large imaginary one real in another.", "An instability that the Fermi surface causes between the calculated wavevectors could be missed, as could a weak one to a uniform strain.", "The Debye temperature is that of a Debye spectrum with the same mean frequency, and can lie far from the usual one, which rests on the sound waves.", "The dispersion's lines are in the reciprocal axes of the conventional cell, and run from Γ up to the wave that doubles the primitive cell. A point with * is interpolated, which is least sure for the lowest branches, and can make a real mode imaginary.", "Wavevectors q are in the reciprocal axes of the conventional cell.", "The values leave out spin–orbit coupling.", "The remaining notes are on the crystal's structure and ground state.", "r²SCAN+rVV10 can give a metal moments that are too large, or that the real one lacks, and can choose the wrong order."], "structure": {"cell": {"a": 6.026, "c": 11.99}, "sites": [["Cu", "4d", 0, 0.5, 0.25], ["Mn", "2a", 0, 0, 0], ["Al", "2b", 0, 0, 0.5], ["Te", "8i", 0.2464, 0.2464, 0.3682]], "relaxed_in": "r²SCAN+rVV10", "starting_structure": "a calculated one from the Alexandria database"}, "values": {"has_imaginary_modes": false, "highest_frequency_cm-1": 311, "optical_frequencies_at_gamma_cm-1": [54, 54, 68, 74, 74, 75, 129, 133, 142, 155, 164, 164, 175, 177, 177, 202, 202, 211, 296, 296, 311], "frequencies_at_zone_boundary_cm-1": {"q = (1/2, 0, 1/2)": [38, 46, 51, 55, 59, 64, 75, 79, 96, 101, 120, 131, 158, 160, 172, 173, 177, 178, 203, 205, 207, 294, 295, 307], "q = (1/2, 1/2, 0)": [38, 43, 44, 44, 45, 47, 69, 73, 113, 114, 125, 130, 164, 166, 168, 170, 177, 178, 200, 203, 212, 291, 293, 308], "q = (0, 0, 1)": [42, 42, 48, 48, 54, 61, 62, 62, 90, 93, 139, 139, 165, 166, 166, 171, 175, 175, 201, 201, 210, 297, 297, 307]}, "dispersion_cm-1": {"(ζ, 0, 0)": {"ζ = 0": [0, 0, 0, 54, 54, 68, 74, 74, 75, 129, 133, 142, 155, 164, 164, 175, 177, 177, 202, 202, 211, 296, 296, 311], "ζ = 1/4*": [25, 28, 46, 53, 58, 66, 69, 74, 79, 123, 126, 139, 155, 162, 167, 176, 176, 177, 202, 204, 209, 294, 295, 309], "ζ = 1/2*": [43, 46, 49, 49, 64, 68, 73, 75, 91, 111, 113, 133, 157, 161, 171, 175, 176, 178, 203, 205, 207, 294, 295, 307], "ζ = 3/4*": [41, 46, 51, 53, 57, 60, 66, 68, 98, 99, 124, 136, 162, 163, 171, 173, 174, 176, 202, 203, 209, 296, 296, 306], "ζ = 1": [42, 42, 48, 48, 54, 61, 62, 62, 90, 93, 139, 139, 165, 166, 166, 171, 175, 175, 201, 201, 210, 297, 297, 307]}, "(ζ, ζ, 0)": {"ζ = 0": [0, 0, 0, 54, 54, 68, 74, 74, 75, 129, 133, 142, 155, 164, 164, 175, 177, 177, 202, 202, 211, 296, 296, 311], "ζ = 1/8*": [13, 19, 37, 53, 57, 65, 72, 73, 78, 126, 130, 140, 155, 164, 164, 176, 177, 177, 202, 203, 210, 295, 295, 310], "ζ = 1/4*": [24, 37, 51, 53, 59, 66, 67, 73, 80, 124, 125, 135, 156, 164, 166, 175, 177, 177, 202, 204, 209, 293, 294, 308], "ζ = 3/8*": [35, 46, 47, 49, 50, 53, 61, 78, 96, 123, 125, 130, 160, 165, 167, 173, 177, 178, 202, 203, 211, 292, 294, 308], "ζ = 1/2": [38, 43, 44, 44, 45, 47, 69, 73, 113, 114, 125, 130, 164, 166, 168, 170, 177, 178, 200, 203, 212, 291, 293, 308]}, "(0, 0, ζ)": {"ζ = 0": [0, 0, 0, 54, 54, 68, 74, 74, 75, 129, 133, 142, 155, 164, 164, 175, 177, 177, 202, 202, 211, 296, 296, 311], "ζ = 1/4*": [13, 13, 24, 54, 54, 66, 73, 73, 73, 130, 134, 138, 158, 164, 164, 174, 177, 177, 202, 202, 211, 296, 296, 310], "ζ = 1/2*": [26, 26, 48, 53, 53, 61, 68, 69, 69, 124, 136, 136, 161, 165, 165, 173, 176, 176, 202, 202, 211, 296, 296, 309], "ζ = 3/4*": [36, 36, 51, 51, 56, 62, 64, 64, 72, 109, 138, 138, 164, 166, 166, 171, 175, 175, 201, 201, 210, 297, 297, 308], "ζ = 1": [42, 42, 48, 48, 54, 61, 62, 62, 90, 93, 139, 139, 165, 166, 166, 171, 175, 175, 201, 201, 210, 297, 297, 307]}}, "density_of_states": {"bin_width_cm-1": 20, "percent_of_modes": [0, 5, 16, 13, 2, 5, 9, 2, 23, 0, 12, 0, 0, 0, 8, 4]}, "mean_frequency_cm-1": 143, "mean_frequency_by_element_cm-1": {"Cu": 132, "Mn": 166, "Al": 271, "Te": 110}, "debye_temperature_of_the_mean_frequency_K": 274, "widest_gap_cm-1": 79, "branch_groups": [{"branches": 12, "range_cm-1": [0, 142], "kinetic_energy_percent": {"Te": 72, "Cu": 18}}, {"branches": 6, "range_cm-1": [155, 178], "kinetic_energy_percent": {"Cu": 64, "Te": 36}}, {"branches": 3, "range_cm-1": [200, 212], "kinetic_energy_percent": {"Mn": 71, "Te": 29}}, {"branches": 2, "range_cm-1": [291, 297], "kinetic_energy_percent": {"Al": 88, "Te": 12}}, {"branches": 1, "range_cm-1": [306, 311], "kinetic_energy_percent": {"Al": 88, "Te": 11}}], "zero_point_energy_meV_per_atom": 26.5, "vibrational_free_energy_meV_per_atom": {"50 K": 25, "100 K": 19, "200 K": -6, "298 K": -42, "600 K": -195, "1000 K": -458}, "vibrational_entropy_J_per_K_mol_atoms": {"50 K": 6.9, "100 K": 16.4, "200 K": 30.4, "298 K": 39.7, "600 K": 56.7, "1000 K": 69.3}, "isochoric_heat_capacity_J_per_K_mol_atoms": {"50 K": 10.1, "100 K": 17.5, "200 K": 22.4, "298 K": 23.7, "600 K": 24.6, "1000 K": 24.8}, "isochoric_specific_heat_at_298_K_J_per_g_K": 0.264, "mean_on_site_force_constant_N_per_m": {"Cu": 76, "Mn": 102, "Al": 126, "Te": 121}, "rms_displacement_along_one_axis_at_298_K_Å": {"Cu": 0.136, "Mn": 0.129, "Al": 0.122, "Te": 0.118}, "rms_displacement_along_one_axis_at_0_K_Å": {"Cu": 0.052, "Mn": 0.051, "Al": 0.056, "Te": 0.041}, "rms_displacement_by_axis_at_298_K_Å": {"Cu": {"c": 0.139, "perpendicular to c": 0.134}, "Mn": {"c": 0.13, "perpendicular to c": 0.129}, "Al": {"c": 0.119, "perpendicular to c": 0.124}, "Te": {"c": 0.117, "perpendicular to c": 0.119}}}, "ground_state": {"method": "r²SCAN+rVV10", "program": "dft", "energy_above_hull_meV_per_atom": 30, "magnetic_order": "ferromagnetic"}, "notes_on_the_results": {"notes": ["The zone's boundary is listed only where a wave doubles the cell. The softest mode there has 69% of its kinetic energy on Te and 24% on Cu.", "The forces are those of its calculated ferromagnetic order at 0 K."]}, "run_times": {"this_property": ["r²SCAN+rVV10 single point, 35 runs (spin-polarised): from 23 s (8 atoms, 8×8×8 k-mesh) to 3.0 min (16 atoms, 256 k-points) on 16 vCPUs (AMD EPYC), summing to 67 min.", "phonopy, phonon spectrum and thermal properties from given force constants (8 atoms): 2 s on 4 vCPUs (AMD EPYC).", "phonopy, phonon density of states from given force constants (8 atoms): 2 s on 4 vCPUs (AMD EPYC).", "phonopy, phonon dispersion from given force constants (8 atoms): 2 s on 4 vCPUs (AMD EPYC).", "Together these used 18 vCPU-hours."]}}